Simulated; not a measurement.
{"what": "the O 1s, Si 2p and N 1s XPS lines at a defect", "defect": "a dangling bond on Si, backed by three Si (a centre of the Pb family)", "passivant": "OH", "place": "0.9 Å into the Si from interface 1, Si(001) under Si₄O₅N₂", "stack": "Si₄O₅N₂ on Si(001)", "series": ["XPS lines: one dangling bond's passivants (at H119, a dangling bond on Si, backed by three Si (a centre of the Pb family)) in a stack of Si₄O₅N₂ on Si(001), by the passivant", "XPS lines: OH on the dangling bonds in a stack of Si₄O₅N₂ on Si(001)"], "model": "The clean cell has 236 atoms and is 11.5 × 11.5 Å in the plane. It repeats 18 Å of Si and 11 Å of amorphous Si₄O₅N₂, with no vacuum. In the plane the Si has r²SCAN's lattice constant (a = 5.444 Å). The film is one small, fully bonded network of about 2.4 g/cm³, which stands in for the glass. The channel's atoms with one, two and three bonds to O or N number 4, 4 and 1 at interface 1, and 4, 5 and 3 at interface 2. The cell is one of 48 networks that were annealed by switching bonds under a model of springs, with six H atoms on chosen sorts of site. The learned potential PET-MAD relaxed the lowest, and r²SCAN chose among eight for a low energy, a clean gap, a small field in the channel and a usual density. The cell was aged until 47 anneals and pushes with PET-MAD proposed nothing that r²SCAN put 0.01 eV lower. r²SCAN then relaxed its atoms and its period. A real interface has many local structures, and this is only one.", "method": "XPS binding energies by ΔSCF in VASP 6.6.1, with plane waves to 420 eV and PAW potentials, in the screened hybrid HSE06, the meta-GGA r²SCAN and the GGA PBEsol, each self-consistent. A binding energy is the total energy with one core electron taken from one atom, less the ground state's, with the atoms held. The valence electrons relax about the hole. The hole is spherical and has no spin, and the other core electrons are frozen, so there are no multiplets, spin–orbit splittings, satellites or widths. The structures were relaxed beforehand in our DFT code's HSE06. The runs have the one k-point (¼, ¼, ¼). The electron leaves the cell, and the hole's periodic images are removed by this study's own solution of Komsa and Pasquarello's model, with the layers' calculated optical permittivities. That leaves a lone hole at its nearest interface, with the thick layer on each side going on for ever, and with any layer of under 8.5 Å between them as it is. No layer has free carriers. The defect has the lowest form that a search found near its site, from starts that were built by rule or proposed by learned potentials. It's named as it was built, and its bonds show what it became. Only a few of the added and near atoms have a hole. Most near ones were picked for a bond to an added atom or for the largest change of their potential in our DFT code, so they aren't typical. Each charge has the spin that a search for lower electronic states found in our DFT code, and keeps it with the hole. Of the charges that stayed at the defect, those given are up to three that HSE06 has lowest as the Fermi level crosses the gap of Si, with the one at its top, and the neutral one of a bare O vacancy. None under −4 was tried, and those over +4 only for some impurities and added protons. The defect's own images are removed by that model too, with static permittivities, and its cell is lined up with the clean stack at the far atoms. The PAW files are H, N, O and Si_GW. VASP's warning from BRMIX comes once, as a charged cell's run starts from neutral atoms' densities, and is harmless there. Where mixing didn't settle, a run went on by direct minimisation, and any error from FEXCP is that first try's.", "known_errors": "Against measurements, this study's HSE06 values (r²SCAN's at metals) were off on average by 0.32 eV (28.4%) in 55 shifts of atoms at interfaces or defects (with the right sign in 50 of the 51 of 0.3 eV or more), 0.33 eV (12.1%) in 16 shifts between layers (with the right sign in 16 of the 16 of 0.3 eV or more) and 0.42 eV (42% of a typical shift of 1 eV) in 38 lines counted from another element's or from a metal's Fermi level. Our marks are 25% with nine right signs in ten for each of the first two groups, and 0.5 eV for the third. By those, the first misses. Without GeO₂'s values, whose miss led us to change Ge's PAW file, the first group was 0.29 eV (26.6%) off, and the first misses. 49 more measured values have no calculated one. A measured peak's assignment to a bonding is itself often inferred, and some were measured on another shell, as Ga's and Ge's 3d. Of the shifts in the first two groups, O's 12 were 0.50 eV (32.1%) off; Si's 36 were 0.20 eV (10.8%) off. As a test of the frozen core, HSE06's shifts between gas molecules were set against all-electron ΔSCF in PySCF: O 1s was, on average over 15 shifts, 0.02 eV (1%) off; Si 2p was, on average over 5 shifts, 0.26 eV (12%) too large; N 1s was, on average over 5 shifts, 0.07 eV (2%) off. In r²SCAN, a cell of twice the area moved six shifts in three clean stacks by up to 0.04 eV (4% of a shift of 1 eV), and a 4 × 4 mesh of k-points by up to 0.01. A shift between two layers includes this model's interface dipole. Its error can only be judged from the band offsets, which have the functional's own error too. Over this study's defects the size checks average 0.02, 0.03 and 0.07 eV at charges 0, ±1 and ±2 (about 9, 3 and 6% of the initial-state changes), though far-reaching forms have none. At ±3 and ±4, where few have one, the correction for the defect's images averages 0.4 eV (25%). No higher charge has one, so those are the least sure. ", "conventions": "A shift is positive where the binding energy is higher, and counts from a layer's mean line in the clean stack: O 1s and N 1s from that of the amorphous Si₄O₅N₂ and Si 2p from that of the Si. A mean line is that of the layer's regular inner atoms, with their mean initial state and the mean screening of up to three of them. A shift's initial-state part is that of the core's Kohn–Sham level in the ground state, and its final-state part is the rest, which comes from how the hole is screened. Each binding energy is calculated as a difference from the same line in a gas, and put on an absolute scale by the measured O 1s at 539.9 eV in H₂O (as given in Huang, J. Chem. Theory Comput., 20, 7990, 2024), Si 2p at 107.3 eV in SiH₄ (as given in Ozaki, arXiv:1607.05544, 2016) and N 1s at 405.56 eV in NH₃ (as given in Huang, J. Chem. Theory Comput., 20, 7990, 2024). A shift uses no measured value. The valence edge of Si is its bulk's, at the layer's middle in the clean stack, in each functional's own bands, and a crystal's includes spin–orbit coupling. Its distance from this cell's last filled level is our DFT code's, with r²SCAN's for PBEsol. A measurement from the Fermi level is higher by that level's height over the edge. An IAO charge is an atom's charge in our DFT code's intrinsic atomic orbitals, in HSE06, without the hole. Atoms keep their numbers in the clean stack. A depth counts from the plane that divides two layers, which an interface's own atoms can lie on either side of. Both interfaces are Si(001) under Si₄O₅N₂. Added atoms follow the last. A change is an atom's binding energy with the defect, less its own in the clean stack. Places in Å count from the defect's centre, with z across the layers.", "mean_lines_of_the_clean_stack": [{"line": "Si 2p", "layer": "Si", "inner_atoms": 81, "of_which_a_hole_counts_in_the_mean": 1, "shift_eV": "the zero", "Si 2p binding energy from the valence edge of Si, eV": {"HSE06": 99.16, "r²SCAN": 99.3, "PBEsol": 99.62}, "standard_deviation_of_their_initial_state_shifts_in_PBEsol_eV": 0.12, "slope_of_the_layer's_initial_state_shifts_along_z_in_PBEsol_eV_per_nm": 0.03, "part of the line that is screening by the other layers, in the continuum model, eV": 0.02}, {"line": "Si 2p", "layer": "amorphous Si₄O₅N₂", "inner_atoms": 14, "of_which_a_hole_counts_in_the_mean": 3, "shift_eV": {"HSE06": 3.64, "r²SCAN": 3.76, "PBEsol": 3.39}, "Si 2p binding energy from the valence edge of Si, eV": {"HSE06": 102.8, "r²SCAN": 103.06, "PBEsol": 103.01}, "standard_deviation_of_their_initial_state_shifts_in_PBEsol_eV": 0.24, "slope_of_the_layer's_initial_state_shifts_along_z_in_PBEsol_eV_per_nm": -0.26, "part of the line that is screening by the other layers, in the continuum model, eV": -0.2}, {"line": "O 1s", "layer": "amorphous Si₄O₅N₂", "inner_atoms": 17, "of_which_a_hole_counts_in_the_mean": 3, "shift_eV": "the zero", "O 1s binding energy from the valence edge of Si, eV": {"HSE06": 532.01, "r²SCAN": 532.35, "PBEsol": 532.5}, "standard_deviation_of_their_initial_state_shifts_in_PBEsol_eV": 0.14, "slope_of_the_layer's_initial_state_shifts_along_z_in_PBEsol_eV_per_nm": -0.26, "part of the line that is screening by the other layers, in the continuum model, eV": -0.19}, {"line": "N 1s", "layer": "amorphous Si₄O₅N₂", "inner_atoms": 5, "of_which_a_hole_counts_in_the_mean": 3, "shift_eV": "the zero", "N 1s binding energy from the valence edge of Si, eV": {"HSE06": 397.67, "r²SCAN": 397.91, "PBEsol": 398.19}, "standard_deviation_of_their_initial_state_shifts_in_PBEsol_eV": 0.24, "slope_of_the_layer's_initial_state_shifts_along_z_in_PBEsol_eV_per_nm": -0.26, "part of the line that is screening by the other layers, in the continuum model, eV": -0.27}], "the_same_atoms_in_the_clean_stack": [{"atom": "Si112", "place": "1.0 Å into the Si from interface 1", "bonds_angstrom": {"H119": 1.5, "Si103": 2.318, "Si104": 2.342, "Si118": 2.35}, "iao_charge": -0.01, "Si 2p shift, eV": {"HSE06": -0.07, "r²SCAN": -0.05, "PBEsol": -0.11}, "parts_of_PBEsol's_shift_eV": {"initial_state": -0.39, "final_state": 0.28}}, {"atom": "N134", "place": "2.0 Å into the amorphous Si₄O₅N₂ from interface 1", "bonds_angstrom": {"Si157": 1.735, "Si180": 1.784, "Si118": 1.831}, "bond_angles_degrees": [112, 122, 125], "iao_charge": -1.11, "N 1s shift, eV": {"HSE06": -0.01, "r²SCAN": -0.03, "PBEsol": -0.04}, "parts_of_PBEsol's_shift_eV": {"initial_state": 0.56, "final_state": -0.6}}], "with_the_defect": [{"charge": "0", "net_spin_moment_mu_B": 0, "Fermi levels at which our DFT code's HSE06 has it lowest of the charges that stayed at the defect, in eV over the valence edge of Si where that layer comes nearest, in a gap of 1.13 eV": [0.0, 1.13], "place": "0.7 Å into the Si from interface 1", "new_bonds_angstrom": {"Si112–O237": 1.68, "O237–H238": 0.96}, "atoms_with_a_hole": [{"atom": "O237", "which": "added", "place": "0.9 Å into the Si from interface 1", "bonds_angstrom": {"H238": 0.964, "Si112": 1.677}, "bond_angles_degrees": [109], "iao_charge": -0.84, "O 1s shift, eV": {"HSE06": -0.93, "r²SCAN": -0.96, "PBEsol": -0.96}, "parts_of_PBEsol's_shift_eV": {"initial_state": 0.01, "final_state": -0.97}}, {"atom": "Si112", "which": "bonded to the added O", "place": "1.0 Å into the Si from interface 1", "bonds_angstrom": {"O237": 1.677, "Si103": 2.323, "Si104": 2.343, "Si118": 2.363}, "iao_charge": 0.44, "Si 2p shift, eV": {"HSE06": 0.6, "r²SCAN": 0.62, "PBEsol": 0.52}, "parts_of_PBEsol's_shift_eV": {"initial_state": 0.13, "final_state": 0.39}, "change_eV": {"HSE06": 0.67, "r²SCAN": 0.67, "PBEsol": 0.63}, "parts_of_PBEsol's_change_eV": {"initial_state": 0.52, "final_state": 0.11}}, {"atom": "N134", "which": "2.6 Å from the defect's centre", "place": "1.9 Å into the amorphous Si₄O₅N₂ from interface 1", "bonds_angstrom": {"Si157": 1.744, "Si180": 1.806, "Si118": 1.867}, "bond_angles_degrees": [111, 125, 125], "iao_charge": -1.1, "N 1s shift, eV": {"HSE06": 0.19, "r²SCAN": 0.16, "PBEsol": 0.15}, "parts_of_PBEsol's_shift_eV": {"initial_state": 0.84, "final_state": -0.69}, "change_eV": {"HSE06": 0.2, "r²SCAN": 0.19, "PBEsol": 0.19}, "parts_of_PBEsol's_change_eV": {"initial_state": 0.28, "final_state": -0.09}}], "near_atoms_angstrom": {"O237": [0.17, 0.46, -0.24], "H238": [-0.33, 0.75, 0.53], "Si112": [0.16, -1.21, -0.3], "Si118": [0.26, -1.38, 2.06], "N134": [-0.54, 0.23, 2.57], "Si103": [-1.79, -1.56, -1.51], "O222": [0.36, 2.57, 1.3], "Si104": [2.16, -1.42, -1.5], "O213": [-2.89, -0.17, 1.21], "Si109": [0.12, 3.16, -0.24], "Si180": [0.34, 1.8, 2.74], "N139": [1.97, -1.38, 2.31], "Si100": [-1.85, 2.37, -1.47], "Si93": [-1.76, 0.43, -2.83], "Si157": [-2.26, 0.04, 2.71], "Si97": [2.07, 0.54, -2.84], "Si105": [2.02, 2.55, -1.55], "Si117": [-3.46, -1.33, 0.16], "N132": [1.89, 1.26, 3.27], "N129": [-0.38, -2.86, 2.79], "Si113": [3.99, -1.32, 0.02]}, "PBEsol's initial-state changes of the near atoms' lines, with no hole, eV": {"Si112 2p": 0.52, "Si118 2p": 0.04, "N134 1s": 0.28, "Si103 2p": -0.11, "O222 1s": 0.05, "Si104 2p": -0.04, "O213 1s": 0.08, "Si109 2p": -0.02, "Si180 2p": 0.14, "N139 1s": 0.07, "Si100 2p": -0.02, "Si93 2p": 0.01, "Si157 2p": 0.11, "Si97 2p": 0.02, "Si105 2p": -0.03, "Si117 2p": 0.02, "N132 1s": 0.09, "N129 1s": 0.01, "Si113 2p": 0.02}}], "agreement_of_the_functionals_on_the_changes": {"margin": 0.1, "all methods": {"on_each_atom's_sign": {"agree": 2, "disagree": 0}, "on_each_pair's_order": {"agree": 1, "disagree": 0}}, "r²SCAN against HSE06": {"on_each_atom's_sign": {"agree": 2, "disagree": 0}, "on_each_pair's_order": {"agree": 1, "disagree": 0}, "mean_difference": -0.005, "mean_absolute_difference_as_percent_of_the_mean_size": 1.1, "mean_absolute_difference_in_changes_between_atoms_as_percent_of_their_mean_size": 2.1}, "PBEsol against HSE06": {"on_each_atom's_sign": {"agree": 2, "disagree": 0}, "on_each_pair's_order": {"agree": 1, "disagree": 0}, "mean_difference": -0.025, "mean_absolute_difference_as_percent_of_the_mean_size": 5.7, "mean_absolute_difference_in_changes_between_atoms_as_percent_of_their_mean_size": 6.4}}, "median minutes for one hole on 32 CPUs, with each functional starting from the last one's orbitals": {"PBEsol": 3.3, "r²SCAN": 4.4, "HSE06": 16.0}, "run_times": ["single points of the ground state in VASP, in PBEsol, then r²SCAN, then HSE06, 2 runs (236 to 237 atoms): 1,782 to 1,864 s each on 32 vCPUs (AMD EPYC, Intel Xeon).", "single points with a core hole in VASP, in PBEsol, then r²SCAN, then HSE06, 15 runs (236 to 237 atoms): 923 to 2,219 s each on 32 vCPUs (AMD EPYC, Intel Xeon)."]}